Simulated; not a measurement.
{"reaction": "MnI3 → MnI2 + I", "what": "Loss of I from manganese triiodide as a radical, in the gas", "about": "Each species is calculated as one uncharged molecule in vacuum, in its lowest form found, whatever its form in a real solid, liquid or vapour. Molecules are chosen to fill series, and some have never been made.", "series": ["Loss of I from MI3 as a radical, in the gas", "Loss of X from MnX3 as a radical, in the gas", "Loss of I from MnIₙ as a radical, in the gas"], "method": {"program": "The DFT code, in Gaussian basis sets, with all electrons and scalar relativity (X2C).", "structures": "Shapes, conformers and spins were searched with the learned potential OrbMol-v2. The lowest few of each spin were then relaxed in PBE0-D3(BJ), which also gave the harmonic vibrations. That used x2c-TZVPPall on C and H, and the energies' basis on other atoms.", "energies": "Single points on those structures, each with a search for lower electronic states, in x2c-TZVPPall (quadruple zeta from K on) with added diffuse functions, and with no counterpoise correction. Open shells are unrestricted, and so is a singlet where that lowers it. Each species has the spin that is lowest in ωB97M-V, which is the main method. ωB97M(2) is a double hybrid. Its second-order term can fail badly for a partly filled d shell, above all in the first row.", "thermal_terms": "An ideal gas at 1 bar, of rigid rotors with PBE0-D3(BJ)'s unscaled harmonic vibrations. The entropy of modes under about 100 cm⁻¹ is damped by Grimme's formula. Only one conformer counts, so entropies and free energies of floppy molecules are rough. All the methods share these terms, and the spin–orbit shift.", "charges_and_bond_orders": "Intrinsic charges and spin populations come from the DFT code's own form of intrinsic atomic orbitals, and bond orders are Wiberg–Mayer indices in similar orbitals.", "spin_orbit_coupling": "Its shift is that of self-consistent two-component PBE0, in a triple-zeta basis with spin–orbit core potentials on heavy atoms. A light degenerate radical has its first-order lowering instead, and a free F, Cl or Br atom has its hydride's shift plus that lowering (an atom's from the DFT code's built-in PBE atom)."}, "check_against_measurements": "On 30 measured transition metals' bond enthalpies (nearly all to F, Cl or methyl, and none of them to Zr or Hf), ωB97M-V is off by a mean of 18 kJ/mol (4.8%), and passes the marks that were set beforehand. Its changes between like molecules are 23% off, and 47 of the 49 clear ones have the right sign. The other methods' mean errors are PBE0-D3(BJ) 3.7%, r²SCAN-D4 6.2%, ωB97M(2) 5.3%, CCSD(T) 3.8% on 25. CCSD(T)'s leaves out 1 case with a free Cu atom or opposed spins, withheld by a rule made after this check showed that such values can be far off.", "check_of_the_search": "Of 139 random reactions that were searched again, with 2.5 times the effort and other random starts, 0 of 263 species and 2 of 32 saddles came out over 4 kJ/mol lower. The largest fall in a barrier was 41 kJ/mol (13%). The reaction enthalpies moved by a mean of 0.1 kJ/mol (0.04%). That leaves out 1 whose repeat hadn't ended.", "doubts": ["Some of these results are doubtful; see the notes after them."], "products_less_reactants": {"enthalpy_at_298_K_kJ_per_mol": {"ωB97M-V": 70.4, "PBE0-D3(BJ)": 91.1, "r²SCAN-D4": 103.7, "ωB97M(2)": 72.9}, "agreement": "The 4 values agree on its sign. They span 33 kJ/mol, or 47% of ωB97M-V's.", "no_value": {"CCSD(T)": "A species has opposed spins, which this run wasn't set up to hold."}, "its_parts_kJ_per_mol": {"ωB97M-V electronic energy": 96.1, "spin–orbit shift": -25.7, "PBE0-D3(BJ) zero-point energy": -1.0, "heating to 298 K": 1.0}, "PBE0-D3(BJ)_entropy_at_298_K_J_per_mol_K": 102, "ωB97M-V_Gibbs_energy_at_1_bar_kJ_per_mol": {"298 K": 40, "500 K": 18, "700 K": -4}, "D3(BJ)_dispersion's_part_of_PBE0's_value_kJ_per_mol": 10.5}, "the_broken_bond_in_PBE0-D3(BJ)": {"ligand": "I", "distances_Å": {"Mn–I": 2.623}, "bond_order": 0.45, "relaxed_force_constant_N_per_m": 71, "ligand's_intrinsic_charge_e": -0.28, "ligand's_Bader_charge_e": -0.29, "electronic_energy_to_part_the_unrelaxed_fragments_kJ_per_mol": 137, "their_relaxation_afterwards_kJ_per_mol": {"the rest": -21, "the ligand": 0}}, "ceilings_on_the_rate": {"method": "A rough ceiling, as no path was searched: the equilibrium constant, times the rate at which the two products would rejoin if every collision of hard spheres 5 Å across did so, and at most kT/h. A barrier to rejoining, a change of spin or the need to line up makes the real rate lower, perhaps by powers of ten. It's the forward rate alone, in the high-pressure limit, so a small molecule at a reactor's pressure can be far slower, and a surface far faster. The rates aren't checked against measurements, and an error of 10 kJ/mol changes one 8-fold at 300 °C. The methods share their entropies, whose error can be tenfold too, and isn't in the spread.", "200 °C": {"log10_of_the_rate_per_s": {"ωB97M-V": 7.3, "PBE0-D3(BJ)": 5.0, "r²SCAN-D4": 3.6, "ωB97M(2)": 7.0}, "spread_across_methods_in_powers_of_ten": 3.7, "in_ωB97M-V": {"set_by": "the products' parting", "ΔH_kJ_per_mol": 70, "log10_of_the_prefactor_of_exp(−ΔH/RT)_per_s": 15.0}}, "300 °C": {"log10_of_the_rate_per_s": {"ωB97M-V": 8.6, "PBE0-D3(BJ)": 6.7, "r²SCAN-D4": 5.6, "ωB97M(2)": 8.4}, "spread_across_methods_in_powers_of_ten": 3.0, "in_ωB97M-V": {"set_by": "the products' parting", "ΔH_kJ_per_mol": 70, "log10_of_the_prefactor_of_exp(−ΔH/RT)_per_s": 15.0}}, "400 °C": {"log10_of_the_rate_per_s": {"ωB97M-V": 9.6, "PBE0-D3(BJ)": 8.0, "r²SCAN-D4": 7.0, "ωB97M(2)": 9.4}, "spread_across_methods_in_powers_of_ten": 2.6, "in_ωB97M-V": {"set_by": "the products' parting", "ΔH_kJ_per_mol": 70, "log10_of_the_prefactor_of_exp(−ΔH/RT)_per_s": 15.1}}}, "species": [{"species": "MnI3", "name": "manganese triiodide", "formula": "I3Mn", "spin": "quintet", "⟨S²⟩_in_ωB97M-V": 6.877, "spins_tried": ["singlet", "triplet", "quintet"], "starts_relaxed": {"by the learned potential": 30, "by DFT, until clearly higher": 15}, "in_PBE0-D3(BJ)": {"bonds_to_the_centre": [{"ligand": "I", "count": 2, "distances_Å": {"Mn–I": 2.623}, "bond_order": 0.45, "relaxed_force_constant_N_per_m": 71, "ligand's_intrinsic_charge_e": -0.28}, {"ligand": "I", "count": 1, "distances_Å": {"Mn–I": 2.523}, "bond_order": 0.68, "relaxed_force_constant_N_per_m": 153, "ligand's_intrinsic_charge_e": -0.56}], "angles_degrees": {"I–Mn–I": [80, 140]}, "centre's_charge_e": {"intrinsic": 1.13, "Bader": 1.14}, "centre's_intrinsic_spin_population": 4.74, "dipole_moment_D": 1.87, "highest_filled_level_eV": -7.28, "orbital_gap_eV": 2.07, "zero_point_energy_kJ_per_mol": 4.5, "entropy_at_298_K_J_per_mol_K": 405, "strongest_harmonic_infrared_bands_[cm⁻¹,km/mol]": [[178, 4], [300, 52]], "atoms_Å": "Mn 0.000 0.000 0.000; I 1.218 -0.814 -2.175; I 0.693 2.306 -1.038; I -1.199 -0.939 2.012"}}, {"species": "MnI2", "name": "manganese diiodide", "formula": "I2Mn", "spin": "sextet", "⟨S²⟩_in_ωB97M-V": 8.76, "spins_tried": ["doublet", "quartet", "sextet"], "starts_relaxed": {"by the learned potential": 22, "by DFT, until clearly higher": 9}, "in_PBE0-D3(BJ)": {"bonds_to_the_centre": [{"ligand": "I", "count": 2, "distances_Å": {"Mn–I": 2.519}, "bond_order": 0.67, "relaxed_force_constant_N_per_m": 157, "ligand's_intrinsic_charge_e": -0.58}], "angles_degrees": {"I–Mn–I": [180]}, "centre's_charge_e": {"intrinsic": 1.16, "Bader": 1.13}, "centre's_intrinsic_spin_population": 4.91, "dipole_moment_D": 0.01, "highest_filled_level_eV": -7.57, "orbital_gap_eV": 4.65, "zero_point_energy_kJ_per_mol": 3.5, "entropy_at_298_K_J_per_mol_K": 326, "strongest_harmonic_infrared_bands_[cm⁻¹,km/mol]": [[338, 93]], "atoms_Å": "Mn 0.000 0.000 0.000; I -2.122 0.516 1.256; I 2.119 -0.522 -1.258"}}, {"species": "I", "name": "iodine atom", "formula": "I", "smiles": "[I]", "spin": "doublet", "⟨S²⟩_in_ωB97M-V": 0.753}], "notes_on_the_results": {"doubts": ["In ωB97M-V, MnI3 is a mixture of spins (⟨S²⟩ is 6.88, against 6.00 for a pure quintet), and its energy isn't corrected for that."]}, "run_times": ["search over shapes, conformers and spins, with the learned potential OrbMol-v2, 2 runs (3 to 4 atoms): 18 s each on 4 vCPUs (AMD EPYC).", "PBE0-D3(BJ) relaxations and vibrations, in the DFT code, 3 runs (1 to 4 atoms): 6 to 10,271 s each on 4 vCPUs (AMD EPYC).", "single points in four functionals, with PBE0's charges and bond orders, in the DFT code, 3 runs (1 to 4 atoms): 7 to 411 s each on 4 vCPUs (AMD EPYC).", "PBE0 single points without and with spin–orbit coupling, in the DFT code, 3 runs (1 to 4 atoms): 4 to 198 s each on 4 vCPUs (AMD EPYC).", "CCSD(T) in a triple-zeta basis, and MP2 in a quadruple-zeta one, in the DFT code (4 atoms): 1,810 s on 16 vCPUs (AMD EPYC).", "CCSD(T) in a triple-zeta basis, and MP2 in a quadruple-zeta one, in the DFT code (3 atoms): 52 s on 8 vCPUs (AMD EPYC).", "CCSD(T) in a triple-zeta basis, and MP2 in a quadruple-zeta one, in the DFT code (1 atoms): 5 s on 4 vCPUs (AMD EPYC).", "PBE0-D3(BJ) single points of the two unrelaxed fragments, in the DFT code (3 atoms): 21 s on 4 vCPUs (AMD EPYC)."]}